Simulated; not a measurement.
{"formula": "AgSbH2Cl8", "space_group": "C2/m", "property": "relaxed structure and formation energy", "method": {"name": "r²SCAN+rVV10", "program": "dft", "known_error": "On molecular and organic crystals with hydrogen in our tests, none with a Hubbard U, it put 14 formation energies 0.1 eV per atom below their measured enthalpies, and made volumes 5% too small, on average. Its competing phases and elements may have used any of our builds. Put on one zero, their energies agreed within 0.13 meV per atom in nine of ten, but about one magnetic run in fifty ended in another state."}, "notes": ["The values with spin–orbit coupling rest on a further run, with no atom moved. All the others leave it out.", "The hull is built from a list of measured and predicted phases of these elements, in the same method. Most of those were relaxed by a learned potential and then loosely by DFT, which in a few left the potential's cell as it was.", "In our tests the cohesive energies of 22 transition metals missed by 0.4 eV per atom on average, and a compound carries its elements' errors in proportion.", "A label such as Cl1 counts that element's sites, in the structure's order.", "Through its 6 Cl, Ag shares edges with 2 Sb. Through its 6 Cl, Sb shares edges with 2 Ag.", "The formation energy is relative to fcc Ag, rhombohedral Sb, H₂ molecules and Cl₂ molecules.", "r²SCAN+rVV10 puts Cu's and Ag's filled d levels too high, so such a compound's gap is typically 1 to 2 eV too narrow, and can close."], "values": {"formation_energy_eV_per_atom": -0.794, "energy_above_hull_meV_per_atom": 7, "cohesive_energy_eV_per_atom": 2.56, "band_gap_eV": 1.26, "gap_is_direct": true, "least_direct_gap_eV": 1.26, "density_g_per_cm3": 3.05, "volume_Å3_per_atom": 23.36, "magnetic_order": "none", "formation_energy_with_spin_orbit_eV_per_atom": -0.791, "band_gap_with_spin_orbit_eV": 1.24, "least_direct_gap_with_spin_orbit_eV": 1.24, "dimensions_of_bonding": 1, "is_polar": false, "nearest_neighbours_Å": {"H–Cl": 1.3, "Sb–Cl": 2.38, "Ag–Cl": 2.7}, "neighbours": {"Ag": "6 Cl (4 at 2.70 and 2 at 2.83 Å) [AgCl₆ octahedron, angles 79 to 101°]", "Sb": "6 Cl (2 at 2.38 and 4 at 2.41 Å) [SbCl₆ octahedron]", "H": "1 Cl at 1.30 Å, facing 1 Cl at 2.38 Å (Cl–H···Cl 173°)", "Cl1": "1 Sb at 2.38 Å", "Cl2": "1 H at 1.30 Å and 1 Ag at 2.83 Å", "Cl3": "1 Sb at 2.41 Å and 1 Ag at 2.70 Å (Sb–Cl–Ag 95°)"}, "shortest_distances_of_other_pairs_Å": {"Ag–Sb": 3.78}, "lowest_mixture_of_other_formulas": [{"formula": "AgSbCl6", "space_group": "P4_2/m", "share_of_atoms": 0.667, "formation_energy_eV_per_atom": -0.886, "structure_is_by_analogy": true}, {"formula": "HCl", "space_group": "Cmc2_1", "share_of_atoms": 0.333, "formation_energy_eV_per_atom": -0.632, "structure_is_from": "the Materials Project"}], "energy_above_that_mixture_meV_per_atom": 7}, "structure": {"cell": {"a": 9.925, "b": 7.464, "c": 7.568, "beta": 91.3}, "sites": [["Ag", "2a", 0, 0, 0], ["Sb", "2c", 0, 0, 0.5], ["H", "4i", 0.2792, 0, 0.8172], ["Cl", "4i", 0.2395, 0, 0.5062], ["Cl", "4i", 0.285, 0, 0.9888], ["Cl", "8j", 0.0011, 0.2291, 0.7239]], "relaxed_in": "r²SCAN+rVV10", "before_relaxation": {"source": "a calculated one from the Alexandria database", "space_group": "P-1", "cell": {"a": 6.773, "b": 6.916, "c": 7.752, "alpha": 90.05, "beta": 90.89, "gamma": 93.96}, "sites": [["Ag", "1a", 0, 0, 0], ["Sb", "1b", 0, 0, 0.5], ["H", "2i", 0.2588, 0.7037, 0.2004], ["Cl", "2i", 0.1906, 0.178, 0.282], ["Cl", "2i", 0.2072, 0.1578, 0.724], ["Cl", "2i", 0.2217, 0.7422, 0.4875], ["Cl", "2i", 0.2704, 0.6961, 0.0322]]}}, "notes_on_the_results": {"notes": ["DFT reaches this structure both by itself and after a learned potential has taken the relaxation's first steps. No distortion of lower symmetry was looked for, except any that an order of spins or orbitals brings, so the crystal may be unstable against one.", "The crystal's relaxation began in space group P-1 with 12 atoms in the primitive cell, and ended within 0.03 Å of the higher symmetry of space group C2/m.", "The strongest bonds, judged by their lengths, form chains, and the shortest contact between those is H–Cl at 3.08 Å. Between atoms other than H it is Cl–Cl at 3.59 Å.", "No other structure of this formula was found to lie lower.", "No moments survive from a start with parallel spins.", "The band gap is direct, at Γ."]}, "run_times": {"relaxation_and_ground_state": ["The learned potential PET-MAD, first guess at the structure, which DFT may not use (12 atoms): 12 s on 4 vCPUs (AMD EPYC).", "r²SCAN+rVV10 single point, 2 runs (12 atoms, 36 k-points, spin-polarised): 8 to 12 s each on 16 vCPUs (AMD EPYC).", "r²SCAN+rVV10 single point (12 atoms, 24 k-points): 11 s on 4 vCPUs (AMD EPYC).", "r²SCAN+rVV10 relaxation, 5 runs (12 atoms): from 4 s (36 k-points, 2 steps) to 13 s (36 k-points, 8 steps) on 16 vCPUs (AMD EPYC), summing to 47 s.", "r²SCAN+rVV10 single point with band energies (12 atoms, 36 k-points, bands at 154 k-points): 9 s on 16 vCPUs (AMD EPYC).", "r²SCAN+rVV10 single point with band energies (12 atoms, 36 k-points, bands at 8 k-points): 12 s on 4 vCPUs (AMD EPYC).", "r²SCAN+rVV10+SOC single point with band energies (12 atoms, 24 k-points, bands at 13 k-points): 12 s on 16 vCPUs (AMD EPYC).", "Together these used 26 vCPU-minutes."]}}